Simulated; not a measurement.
{"formula": "AlTi3N4", "space_group": "Pm-3m", "property": "dilute substitutional solute", "of": {"solute": "Cu"}, "method": {"name": "r²SCAN supercell, relaxed in a fixed cell and corrected for its strain", "program": "dft", "known_error": "In pure non-magnetic metals, plain r²SCAN missed 22 measured heats of solution by 0.13 eV on average and up to 0.5, 32 changes of volume by 0.6 Å³ and up to 3.8, with transition metals' the worst, and 18 bindings with a vacancy by 0.07 eV and up to 0.2, and all three heats at saturation were 0.3 to 0.7 eV too high; no compound was checked."}, "notes": ["One atom of Cu took the place of one of Al or Ti or N in a supercell of 72 atoms that repeats every 9.4 Å, and the atoms were relaxed in the fixed cell. Each of four unlike sites was calculated.", "No site between the atoms was calculated. Each relaxation kept its starting symmetry, so a lower form with less would have been missed. Zero-point motion and the entropy of vibrations are left out.", "Only the kinds of vacancy beside the solute were calculated, and the host's commonest may be another.", "An element's sites are numbered in the order in which the structure lists them."], "values": {"replaces": "Al", "heat_of_solution_from_its_element_eV": -1.29, "chemical_potential_of_the_replaced_atom_for_that_heat_from_its_element_eV": -2.23, "heat_of_solution_at_saturation_eV": -1.29, "change_of_volume_Å3_per_solute_atom": 1.9, "strongest_binding_with_a_neighbouring_vacancy_that_is_not_rare_at_that_chemical_potential_eV": -0.81, "that_vacancy_is_of": "Al"}, "structure": {"cell": {"a": 4.201}, "sites": [["Al", "1a", 0, 0, 0], ["Ti", "3c", 0, 0.5, 0.5], ["N", "1b", 0.5, 0.5, 0.5], ["N", "3d", 0.5, 0, 0]], "relaxed_in": "r²SCAN", "starting_structure": "an ordered model of a disordered alloy, made by putting other elements into a structure from the Materials Project or the Crystallography Open Database and relaxing it with the learned potential PET-OMat"}, "ground_state": {"method": "r²SCAN", "program": "dft", "energy_above_hull_meV_per_atom": 169, "magnetic_order": "none"}, "notes_on_the_results": {"notes": ["Its heat of solution on Al is −1.29 eV, counted from fcc Cu (space group Fm-3m), so dissolving it gives off heat. That is for the growth of the host that favours the solute most, with a chemical potential, counted from the element at 0 K, of −2.23 eV for Al, in equilibrium with N₂ gas at 1000 K and 1 bar and solid TiN from the Materials Project. It would be 1.36 eV on Ti, 3.49 eV on N1 and 3.92 eV on N2, in the growth that favours each. So those differences aren't site preferences. In a growth in which the host is poorest in Al, the Cu prefers the site of Al to that of Ti by 2.65 eV. In a growth in which the host is poorest in Ti, the Cu prefers the site of Al to that of Ti by 2.65 eV. In a growth in which the host is poorest in N, the Cu prefers the site of Al to that of Ti by 2.65 eV. None of the compounds of Cu that were calculated would form first in that growth, so the heat at saturation is the same. With little or no cost even then, it may dissolve far beyond the dilute limit, or form a compound that isn't listed. The host lies 169 meV per atom above its competing phases, which set the chemical potentials. Its own atoms' are on average that much higher, and one element's may be several times that, which would shift the heats.", "Relaxing moves the nearest atoms: 6 N by 0.17 Å outwards on average. By the cell's stress and the host's bulk modulus, each atom of Cu would swell the crystal by 1.9 Å³, or 21% of a mean atom's volume. The Cu has next to no moment.", "Its binding energy with a vacancy of Al at 4.20 Å is −0.81 eV, so they repel. There the Cu, which is on Al, moves 0.02 Å towards the empty site. With other neighbours it is 0.52 eV for N2 at 2.10 Å. Each is counted from the solute and the vacancy in cells of their own, with every cell corrected for its strain. A lone vacancy takes −3.48 eV on Al and 2.05 eV on N2, in the growth for which the heat of solution is given. A kind that takes over 0.3 eV more than the cheapest is rare, and its binding doesn't count."]}, "run_times": {"this_property": ["Choice of a supercell: 2 s on 16 vCPUs (AMD EPYC).", "r²SCAN single point (8 atoms, 1,944 k-points): 44 s on 4 vCPUs (AMD EPYC).", "r²SCAN single point, 20 runs: from 16 s (8 atoms, 1,944 k-points) to 5.8 min (71 atoms, 6×6×6 k-mesh) on 16 vCPUs, summing to 30 min.", "r²SCAN relaxation in a fixed cell, 16 runs (3×3×3 k-mesh): from 19 s (72 atoms, 6 steps) to 95 s (71 atoms, 8 steps) on 16 vCPUs (AMD EPYC), summing to 11 min.", "Together these used 11 vCPU-hours.", "Its runs, timed or not, include those on the perfect crystal, but not any shared ones behind its elements' energies and its competing phases."]}}